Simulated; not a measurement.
{"formula": "ScRhIrSi2", "space_group": "I-4m2", "property": "Bader charges", "method": {"name": "r²SCAN, with Bader's analysis of the density", "program": "our DFT code", "known_error": "In our tests on over 100 crystals, our DFT code's and VASP's mean charges of an element differed by 0.01 e in the median, and by about 0.3 e at most, in perchlorates, where our DFT code's match a calculation with all the electrons."}, "notes": ["A Bader charge is not an oxidation state: in a salt it's usually smaller, and in an alloy it also counts how the atoms share the space.", "Our own script averages the atoms' charges, and gives any maximum of the density on a bond between two like atoms of a non-metal or metalloid to those atoms.", "Electrons between the atoms, as in an electride, count as an atom's unless the density has a maximum there.", "The values leave out spin–orbit coupling."], "values": {"mean_charges_e": {"Sc": 1.67, "Rh": -1.06, "Ir": -1.91, "Si": 0.65}, "mean_basin_volumes_Å3": {"Sc": 11.3, "Rh": 18.5, "Ir": 22.6, "Si": 12.5}}, "structure": {"cell": {"a": 3.987, "c": 9.75}, "sites": [["Sc", "2a", 0, 0, 0], ["Rh", "2c", 0, 0.5, 0.25], ["Ir", "2d", 0, 0.5, 0.75], ["Si", "4e", 0, 0, 0.3803]], "relaxed_in": "r²SCAN", "starting_structure": "a calculated one from the Open Quantum Materials Database"}, "ground_state": {"method": "r²SCAN", "program": "our DFT code", "energy_above_hull_meV_per_atom": 0, "magnetic_order": "none"}, "run_times": {"this_property": ["Our DFT code, r²SCAN single point with Bader charges (5 atoms, 1,125 k-points): 25 s on 4 vCPUs (AMD EPYC)."]}}